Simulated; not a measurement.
{"formula": "Ge", "space_group": "P6_3/mmc", "property": "vacancy", "of": {"defect": "Ge vacancy", "site": ["Ge", "4e", 0, 0, 0.0932], "charge": 0}, "method": {"name": "r²SCAN supercell, relaxed in a fixed cell", "program": "dft", "known_error": "In 25 pure metals the vacancy's energy was 0.3 eV from the measured one on average and up to 1.1 eV off, and five vacancies other than O's in compounds with a gap were 0.2 to 1.1 eV too low; no alloy or metallic compound was checked, and of magnetic compounds only two oxides, whose O vacancies were 0.3 and 0.9 eV too high."}, "notes": ["It is in a supercell of 72 atoms that repeats every 12.0 Å.", "This functional tends to spread holes that may really be localised, with a distortion and a deep level, and no starting structure was made to localise a single one.", "Only the neutral defect was calculated, though in a crystal with a gap a charged one may cost less.", "An element's sites are numbered in the order in which the structure lists them."], "caution": "Some of these results are doubtful; see the notes after them.", "values": {"formation_energy_with_its_atom_put_in_its_element_eV": 2.29, "the_same_with_no_atom_moved_eV": 2.85, "formation_energy_with_its_atom_put_in_this_form_of_it_eV": 2.29, "element_as": "Ge (space group Fd-3m)", "change_of_net_moment_muB": 0.0}, "measured": ["Measured on Ge (diamond cubic, Fd-3m): vacancy formation energy 2 eV (approximate, charged vacancies, quenching).", "Measured on Ge (Fd-3m): vacancy formation energy 2 eV (quenching)."], "structure": {"cell": {"a": 4.004, "c": 13.144}, "sites": [["Ge", "4e", 0, 0, 0.0932], ["Ge", "4f", "1/3", "2/3", 0.1559]], "relaxed_in": "r²SCAN", "starting_structure": "a calculated one from the Materials Project"}, "ground_state": {"method": "r²SCAN", "program": "dft", "energy_above_hull_meV_per_atom": 8, "magnetic_order": "none"}, "notes_on_the_results": {"notes": ["Of the sites that DFT relaxed, the cheapest is Ge1. The energy with no atom moved is rough, since it adds the gain by relaxing as found on the relaxation's coarser k-points.", "Relaxing moves the nearest atoms: 4 Ge by 0.32 Å inwards on average. The distances that shorten by 0.4 Å or more, to under 3.6 Å, are 6 Ge–Ge from 4.01 to 3.48 Å.", "The crystal's gap in r²SCAN is 0.27 eV, and the vacancy leaves 4.0 holes in the valence band or near it. Electrons or holes crowd the band of so small a cell, and an estimate of that, 0.48 eV, has been taken off the energy. Even so, the vacancy's energy can lie 0.5 eV from a lone one's.", "The final run's finer k-points raised the vacancy's energy by 0.09 eV, which is included. A learned potential (PET-OMat) gave DFT its first guesses, and found no other low minimum by pushing the atoms around this vacancy. From the undistorted crystal, DFT reached the same energy. Also relaxed: Ge2, 0.01 eV higher (its largest move is Ge's 0.36 Å).", "The remaining notes are on the crystal's structure and ground state.", "Another structure of this formula, a measured one (COD 9011999) in space group Fd-3m, lies 7 meV per atom below the crystal.", "In r²SCAN, a gap as narrow as this crystal's is often half the real one, or less."]}, "run_times": {"this_property": ["The learned potential PET-OMat, relaxations of a supercell with a vacancy (71 atoms, 2 defect positions): 24 s on 16 vCPUs (Intel Xeon).", "r²SCAN relaxation in a fixed cell, 5 runs (2×2×2 k-mesh): from 32 s (72 atoms, 4 steps) to 51 s (71 atoms, 6 steps) on 16 vCPUs (AMD EPYC), summing to 3.3 min.", "r²SCAN single point, 12 runs (71 atoms): from 22 s (2×2×2 k-mesh) to 94 s (3×3×3 k-mesh) on 16 vCPUs (AMD EPYC), summing to 9.4 min.", "r²SCAN single point, 2 runs (8 atoms): 6 s (72 k-points) and 7 s (243 k-points) on 4 vCPUs (AMD EPYC).", "Together these used 3.5 vCPU-hours.", "Its runs, timed or not, include those on the perfect crystal, but not any shared ones behind its element's energy."]}}